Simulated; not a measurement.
{"formula": "CaGa2Ge", "space_group": "Pnma", "property": "plasma frequency and Fermi velocity", "method": {"name": "r²SCAN", "program": "The DFT code and BoltzTraP2 26.3.1", "known_error": "In our tests on 28 metals, its plasma frequencies missed the measured ones by 13% in the median and were mostly too high, most of all in the magnets Fe and FeSn, at 1.7 and 2.6 times the measured."}, "notes": ["BoltzTraP2 interpolated the bands from 13734 irreducible k-points. The sums over the Fermi surface are at 300 K, without spin–orbit coupling. The plasma frequency is Drude's, unscreened. All electrons are taken to have one mean free path λ, which isn't calculated. Correlations that make electrons heavier are left out."], "structure": {"cell": {"a": 7.235, "b": 4.315, "c": 10.873}, "sites": [["Ca", "4c", 0.1285, 0.25, 0.1378], ["Ga", "4c", 0.0393, 0.25, 0.6467], ["Ga", "4c", 0.1729, 0.25, 0.8567], ["Ge", "4c", 0.159, 0.25, 0.4265]], "relaxed_in": "r²SCAN", "starting_structure": "a calculated one from the Alexandria database"}, "values": {"plasma_frequency_eV": 2.87, "rms_fermi_velocity_1e5_m_per_s": 5.43, "resistivity_times_mean_free_path_1e-16_ohm_m2": 36.3, "lowest_plasma_frequency_eV": 1.52, "highest_plasma_frequency_eV": 4.41, "resistivity_times_mean_free_path_along_best_axis_1e-16_ohm_m2": 17.5, "resistivity_times_mean_free_path_along_worst_axis_1e-16_ohm_m2": 92.4}, "ground_state": {"method": "r²SCAN", "program": "dft", "energy_above_hull_meV_per_atom": 103, "magnetic_order": "none"}, "notes_on_the_results": {"notes": ["The plasma frequency is 4.41 eV along b, 1.74 along a and 1.52 along c, with a root mean square of 2.87. On their own k-mesh, these sums have 0.23 states per eV and atom at the Fermi level.", "The resistivity times λ is 17.5 × 10⁻¹⁶ Ω m² along b, 69.4 along a and 92.4 along c, with a harmonic mean of 36.3."]}, "run_times": {"this_property": ["r²SCAN single point with band energies, 22 runs (16 atoms, 144 k-points): from 20 s (bands at 54 k-points) to 4.4 min (bands at 1,717 k-points) on 16 vCPUs, summing to 33 min.", "BoltzTraP2, band interpolation and Boltzmann transport, 5 runs (16 atoms, 7 bands): from 2 s (54 irreducible k-points) to 18 s (1,860 irreducible k-points) on 4 vCPUs (AMD EPYC), summing to 31 s.", "BoltzTraP2, band interpolation and Boltzmann transport, 2 runs (16 atoms, 7 bands): 1.8 min (5,031 irreducible k-points) and 13 min (13,734 irreducible k-points) on 32 vCPUs (AMD EPYC).", "Together these used 17 vCPU-hours."]}}